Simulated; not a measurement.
{"material": "amorphous SiO₂/largely crystalline HfO₂ with an oxide layer of V, at 3.6×10¹⁴ cations/cm²", "family": "thinner and thicker dipole layers between amorphous silica and largely crystalline hafnia", "design": {"dopant": "V", "codopant": null, "share": 50, "cations": 4}, "added_cations_1e14_per_cm2": {"V": 3.63}, "method": "Learned potentials made this structure. NEP89 quenched the two films, and PET-MAD relaxed them, and then, with every mass set to 25 u, melted the middle of the stack at 5000 K, held it at 3200 K for 4.5 ps, cooled it to 1400 K in 9 ps and then to 100 K, and relaxed it. r²SCAN at 500 eV (PAW, Γ point, dipole correction) then relaxed it for up to 12 steps, towards 0.12 eV/Å. Atoms tagged 0 stayed where the potentials put them, and those tagged 2 moved as one body. The undoped stacks' and crystalline oxides' values were calculated beforehand in the DFT code, with the same PAW files. A threshold shift is the vacuum step of a blank, which is the same stack with a layer of HfO₂, less this stack's. The blank's layer has as many cations as this one. What HSE06 adds to the blank is taken from a blank with eight. No cell was tested for whether bonds still join the silica to the hafnia.", "check_against_measurements": "At this dose the method failed its check. With La, Al and Y, mean shifts from the blank were 0.165 V off, where predicting no shift gives 0.166, though the three came out in the measured order. From the stack with no layer, which wasn't the check's zero, they were 0.05 V off. The measured values were interpolated or scaled from other doses, and the other elements and quantities are unchecked at this one. No measured shift was compared for V.", "limits": "There is no silicon channel, gate metal or fixed charge, and the layer was put at the interface by hand. The potentials have no explicit long-range electrostatics. PET-MAD's energies favour large dipoles more than r²SCAN's do, so it probably exaggerates differences between layers. The slab's free faces can set its gap. The melt's height is fixed by an assumed volume for each oxide, which the added thickness mostly repeats.", "note": "This is one small glass. Its step scatters from glass to glass by 0.6 to 1.2 V, depending on the layer, so only the mean of many is a prediction. A state's shares are as the DFT code divides it among the atoms, and another division would give other shares.", "zero_of_the_shifts": "The blank only adds HfO₂ to HfO₂, which should shift nothing, yet its vacuum step lies 0.21 ± 0.05 V from that of the stack with no layer, for an unknown cause. So the zero of these shifts is unsure by about that much, and those from the blank were mostly more negative than the measured ones. This layer's mean shift is negative from the blank and positive from the stack with no layer, so the calculation doesn't show which way it moves a threshold.", "threshold_shift_of_all_cells_V": {"mean": -0.183, "standard_error": 0.064, "cells": 127, "mean_from_the_stack_with_no_layer": 0.032}, "r2SCAN": {"vacuum_step_hafnia_less_silica_eV": -1.184, "slab_gap_eV": 2.203, "highest_filled_state_shares": {"O": 0.95, "Si": 0.0, "Hf": 0.05, "V": 0.0}, "lowest_empty_state_shares": {"O": 0.27, "Si": 0.01, "Hf": 0.01, "V": 0.71}, "threshold_shift_V": -0.772, "largest_force_left_eV_per_angstrom": 0.572, "dopants": {"V": {"effective_coordination_number": 3.86, "oxygen_bond_angstrom": 1.714, "share_of_its_oxygens_on_Si": 0.13, "share_of_its_oxygens_on_Hf": 0.73}}, "Si_O_Si_bridges": 46, "oxygens_on_one_Si": 4, "O_O_bonds": 0}, "structure_from_the_learned_potentials": {"cell_angstrom": [10.5, 10.5, 28.0], "elements": "O O O O O Si O Si O O O O Si O Si O Si O Si O O O O Si O Si Si Si O Si O O O Si O Si Si O Si Si O O Si O O Si O Si O O O O O O O Si Si O O O O Si O O O O O O Si O O Si O O O O Hf O Hf Hf Hf Hf O O O O O O O Hf O O O O O O Hf O Hf Hf O O O O O O Hf O O O O Hf O Hf O O O Hf O Hf O O O O Hf O O O O O Hf Hf Hf O O Hf Hf O O Hf O Hf Hf Hf O V V O O O O V O O O V O O", "tags": "11101000101010011001111111101001000111111101001000110011101000000100001011211122222121222121112122121111212211212121222222112212221211111211211211111111111111", "positions_angstrom": [[4.584, 1.597, 10.341], [2.341, 8.054, 10.019], [5.506, 5.739, 11.367], [7.817, 4.798, 7.885], [10.026, 3.673, 12.106], [1.522, 1.25, 6.134], [5.402, 3.393, 7.628], [4.64, 0.647, 6.266], [6.7, 8.07, 11.706], [2.52, 8.545, 5.314], [3.926, 4.758, 9.627], [1.077, 5.396, 6.615], [4.539, 0.323, 9.34], [9.558, 6.74, 7.846], [8.636, 4.002, 6.729], [9.426, 0.86, 8.843], [2.164, 0.729, 13.137], [3.071, 0.876, 6.02], [10.462, 2.067, 8.488], [5.791, 2.498, 12.663], [1.914, 9.953, 12.131], [7.482, 6.653, 9.66], [8.13, 9.549, 10.09], [8.756, 4.318, 11.341], [1.345, 1.953, 12.458], [1.377, 8.783, 11.162], [6.76, 9.51, 10.927], [1.106, 8.886, 6.032], [3.002, 5.854, 12.071], [4.436, 5.568, 5.633], [0.708, 10.421, 5.572], [0.538, 2.61, 9.91], [4.964, 9.688, 5.632], [10.241, 6.297, 6.427], [1.336, 2.779, 5.529], [7.245, 1.869, 12.324], [4.085, 4.989, 11.216], [9.642, 0.99, 11.413], [4.435, 2.123, 11.882], [9.462, 10.434, 10.164], [1.016, 7.58, 12.235], [9.356, 4.901, 9.931], [2.011, 4.146, 6.161], [0.145, 9.342, 10.293], [1.316, 8.785, 7.658], [4.153, 4.334, 8.113], [3.72, 1.052, 12.819], [5.995, 3.208, 6.104], [0.04, 7.7, 5.649], [4.352, 5.691, 7.254], [6.836, 0.34, 11.844], [10.123, 8.352, 16.794], [7.597, 3.036, 5.998], [9.241, 5.176, 5.76], [3.038, 10.262, 9.141], [0.147, 2.301, 11.477], [6.909, 6.535, 11.194], [9.753, 3.099, 7.47], [7.981, 5.591, 12.009], [5.626, 4.54, 5.239], [3.855, 8.33, 7.553], [4.02, 8.399, 5.924], [4.667, 7.1, 5.187], [5.421, 1.825, 5.5], [1.115, 1.322, 7.68], [5.463, 9.64, 9.97], [2.792, 3.655, 7.514], [5.012, 0.698, 7.85], [2.661, 8.774, 8.576], [3.067, 4.83, 5.119], [6.966, 10.403, 17.04], [8.626, 5.834, 8.815], [5.55, 7.394, 15.404], [5.177, 3.77, 17.132], [2.247, 1.99, 22.879], [2.243, 5.512, 19.227], [5.915, 6.011, 16.866], [5.851, 5.494, 19.048], [7.497, 8.388, 22.452], [2.245, 5.801, 21.357], [0.497, 8.389, 22.455], [0.497, 3.137, 22.454], [7.497, 6.914, 21.064], [9.075, 0.214, 19.056], [0.496, 9.639, 20.87], [7.601, 2.383, 17.514], [0.497, 1.666, 21.065], [5.748, 7.243, 22.878], [0.497, 4.389, 20.872], [7.182, 0.346, 15.039], [9.245, 9.682, 22.826], [5.343, 9.938, 14.686], [1.849, 8.168, 18.503], [7.09, 7.616, 17.658], [9.246, 1.99, 22.878], [5.678, 2.891, 19.274], [3.997, 8.387, 22.456], [7.496, 1.665, 21.064], [5.674, 1.48, 17.782], [5.746, 5.801, 21.356], [3.728, 3.559, 11.843], [5.623, 4.864, 14.949], [3.564, 8.086, 13.441], [3.221, 8.499, 16.139], [2.246, 7.241, 22.881], [1.966, 0.757, 14.738], [5.746, 0.552, 21.354], [9.246, 7.241, 22.88], [5.888, 0.125, 19.273], [2.437, 3.14, 18.318], [3.994, 4.387, 20.873], [0.309, 9.304, 18.73], [7.496, 9.638, 20.869], [2.161, 6.893, 17.076], [3.995, 9.637, 20.871], [7.757, 5.157, 17.103], [2.244, 9.682, 22.829], [2.246, 0.552, 21.355], [0.497, 6.916, 21.065], [9.247, 0.553, 21.353], [5.746, 1.992, 22.879], [5.746, 4.433, 22.831], [5.858, 1.895, 15.524], [9.184, 5.503, 19.259], [7.496, 3.137, 22.455], [3.997, 1.665, 21.066], [0.415, 5.786, 17.282], [3.996, 6.914, 21.068], [7.494, 4.388, 20.871], [2.244, 4.432, 22.832], [7.5, 3.945, 18.829], [9.247, 5.802, 21.356], [7.412, 9.38, 18.737], [7.99, 1.627, 13.711], [3.886, 5.939, 17.301], [2.156, 1.726, 16.53], [3.994, 4.352, 18.802], [9.246, 4.431, 22.828], [0.852, 0.457, 17.713], [9.496, 1.652, 17.575], [5.747, 9.683, 22.828], [0.647, 4.21, 18.618], [9.023, 6.703, 17.704], [3.997, 3.137, 22.456], [1.912, 6.446, 14.78], [4.435, 8.549, 14.963], [4.956, 3.4, 15.431], [3.815, 1.069, 17.298], [0.305, 9.19, 14.236], [9.466, 3.047, 19.065], [8.149, 9.022, 14.675], [2.302, 6.931, 13.236], [3.281, 3.178, 15.351], [9.152, 8.172, 19.115], [7.79, 2.986, 11.23], [9.685, 9.357, 15.342], [0.395, 2.928, 16.9], [9.248, 0.535, 15.806]]}, "structure_after_r2SCAN": {"cell_angstrom": [10.5, 10.5, 28.0], "elements": "O O O O O Si O Si O O O O Si O Si O Si O Si O O O O Si O Si Si Si O Si O O O Si O Si Si O Si Si O O Si O O Si O Si O O O O O O O Si Si O O O O Si O O O O O O Si O O Si O O O O Hf O Hf Hf Hf Hf O O O O O O O Hf O O O O O O Hf O Hf Hf O O O O O O Hf O O O O Hf O Hf O O O Hf O Hf O O O O Hf O O O O O Hf Hf Hf O O Hf Hf O O Hf O Hf Hf Hf O V V O O O O V O O O V O O", "tags": "11101000101010011001111111101001000111111101001000110011101000000100001011211122222121222121112122121111212211212121222222112212221211111211211211111111111111", "positions_angstrom": [[4.748, 1.655, 10.259], [2.355, 7.949, 9.93], [5.517, 5.728, 11.372], [7.817, 4.798, 7.885], [10.065, 3.599, 12.085], [1.522, 1.25, 6.134], [5.402, 3.393, 7.628], [4.64, 0.647, 6.266], [6.747, 8.02, 11.725], [2.52, 8.545, 5.314], [3.933, 4.722, 9.634], [1.077, 5.396, 6.615], [4.582, 0.318, 9.345], [9.558, 6.74, 7.846], [8.636, 4.002, 6.729], [9.424, 0.856, 8.817], [2.276, 0.55, 12.914], [3.071, 0.876, 6.02], [10.462, 2.067, 8.488], [5.88, 2.345, 12.712], [1.91, 9.788, 11.962], [7.498, 6.64, 9.679], [8.116, 9.561, 10.068], [8.801, 4.265, 11.317], [1.454, 1.84, 12.351], [1.323, 8.609, 11.035], [6.801, 9.462, 10.973], [1.106, 8.886, 6.032], [2.957, 5.796, 12.008], [4.436, 5.568, 5.633], [0.708, 10.421, 5.572], [0.557, 2.601, 9.894], [4.964, 9.688, 5.632], [10.241, 6.297, 6.427], [1.336, 2.779, 5.529], [7.387, 1.814, 12.331], [4.098, 4.976, 11.219], [9.718, 0.911, 11.369], [4.539, 2.077, 11.817], [9.488, 10.386, 10.102], [0.942, 7.364, 12.006], [9.368, 4.877, 9.912], [2.011, 4.146, 6.161], [0.12, 9.242, 10.17], [1.316, 8.785, 7.658], [4.153, 4.334, 8.113], [3.823, 0.866, 12.561], [5.995, 3.208, 6.104], [0.04, 7.7, 5.649], [4.352, 5.691, 7.254], [6.991, 0.202, 12.033], [10.256, 7.985, 16.456], [7.597, 3.036, 5.998], [9.241, 5.176, 5.76], [3.076, 10.241, 9.188], [0.207, 2.237, 11.453], [6.938, 6.483, 11.213], [9.753, 3.099, 7.47], [8.01, 5.517, 12.003], [5.626, 4.54, 5.239], [3.855, 8.33, 7.553], [4.02, 8.399, 5.924], [4.667, 7.1, 5.187], [5.421, 1.825, 5.5], [1.115, 1.322, 7.68], [5.498, 9.673, 10.048], [2.792, 3.655, 7.514], [5.012, 0.698, 7.85], [2.661, 8.774, 8.576], [3.067, 4.83, 5.119], [7.494, 9.901, 16.581], [8.626, 5.834, 8.815], [5.968, 6.798, 14.822], [5.627, 3.218, 16.702], [2.654, 1.444, 22.452], [2.656, 5.054, 18.756], [6.318, 5.489, 16.371], [6.269, 4.945, 18.655], [7.904, 7.841, 22.025], [2.652, 5.255, 20.93], [0.904, 7.842, 22.028], [0.904, 2.591, 22.027], [7.904, 6.368, 20.637], [9.457, -0.308, 18.645], [0.903, 9.093, 20.443], [7.994, 1.882, 17.08], [0.904, 1.12, 20.638], [6.155, 6.696, 22.451], [0.904, 3.843, 20.445], [7.654, -0.087, 14.61], [9.652, 9.135, 22.399], [5.838, 9.41, 14.398], [2.212, 7.738, 18.093], [7.453, 7.107, 17.205], [9.653, 1.444, 22.451], [6.067, 2.34, 18.857], [4.404, 7.841, 22.029], [7.903, 1.118, 20.637], [6.079, 0.933, 17.351], [6.153, 5.255, 20.929], [3.878, 3.526, 11.878], [6.061, 4.34, 14.567], [3.669, 7.924, 13.258], [3.894, 7.979, 15.991], [2.653, 6.694, 22.454], [2.133, 0.44, 14.497], [6.153, 0.006, 20.927], [9.654, 6.694, 22.453], [6.3, -0.437, 18.822], [2.803, 2.658, 17.97], [4.402, 3.841, 20.446], [0.643, 8.809, 18.346], [7.903, 9.092, 20.442], [2.622, 6.346, 16.83], [4.402, 9.091, 20.444], [8.152, 4.647, 16.693], [2.651, 9.136, 22.402], [2.653, 0.006, 20.928], [0.904, 6.369, 20.638], [9.654, 0.006, 20.926], [6.153, 1.445, 22.452], [6.153, 3.887, 22.404], [6.178, 1.289, 15.18], [9.584, 4.952, 18.836], [7.903, 2.59, 22.028], [4.404, 1.119, 20.639], [0.79, 5.354, 16.92], [4.403, 6.368, 20.641], [7.901, 3.842, 20.444], [2.65, 3.886, 22.404], [7.865, 3.426, 18.407], [9.654, 5.255, 20.929], [7.815, 8.842, 18.297], [8.268, 1.631, 13.637], [4.348, 5.366, 16.896], [2.528, 1.291, 16.289], [4.447, 3.8, 18.377], [9.653, 3.884, 22.401], [1.232, -0.006, 17.373], [9.87, 1.164, 17.193], [6.154, 9.136, 22.401], [0.988, 3.736, 18.224], [9.387, 6.188, 17.311], [4.404, 2.59, 22.029], [2.104, 6.221, 14.656], [4.875, 8.056, 14.638], [5.372, 2.852, 14.981], [4.192, 0.577, 16.985], [1.053, 8.512, 14.168], [9.837, 2.512, 18.691], [8.764, 8.666, 14.06], [2.271, 6.928, 13.168], [3.698, 2.711, 15.013], [9.533, 7.615, 18.768], [7.819, 2.926, 11.193], [10.192, 8.926, 14.947], [0.752, 2.483, 16.55], [9.753, 0.106, 15.33]]}, "run_times": ["melt and quench of 2 cells with the learned potential PET-MAD, 64 runs (158 atoms): 4,164 to 5,514 s each on 4 vCPUs (AMD EPYC).", "r²SCAN relaxation, 128 runs (158 atoms): 107 to 878 s each on 16 vCPUs (AMD EPYC, Intel Xeon).", "HSE06 single point, 4 runs (158 atoms): 490 to 1,251 s each on 16 vCPUs (AMD EPYC, Intel Xeon)."]}